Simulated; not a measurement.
{"formula": "La5Ag4Zn", "space_group": "P4/mmm", "property": "surface energy and work function", "of": {"face": "(0 0 1)", "terminations": ["La, with Ag at 1.93 Å, La at 3.85 Å, Ag at 5.76 Å, La at 7.69 Å and Ag at 9.62 Å beneath it as cut", "Ag, with La at 1.95 Å and Zn at 3.76 Å beneath it as cut"]}, "method": {"name": "r²SCAN on a slab", "program": "dft", "known_error": "In our r²SCAN tests, work functions were 0.2 eV too low on average and up to 0.7 (37 faces of 16 crystals), and five elements' mean surface energies within 21% of measurement; compounds' are untested."}, "notes": ["The surface stress is rough: in our test on one face of a metal, it went from 0.8 to 1.9 N/m with the mesh and the thickness.", "The cut breaks 27.7 La–Ag (3.30 Å) and 6.9 La–La (3.88 Å) bonds per nm², for the two new faces together.", "The slab's two sides differ, so its energy and stress are their means, and any pair of numbers is in the order of the terminations.", "The slab is bare and stoichiometric. A learned potential (PET-OMat) chose its cut and starting positions, from which r²SCAN relaxed it, with its middle held. A reconstruction may have been missed, and no other thickness was tried."], "structure": {"cell": {"a": 3.797, "c": 19.07}, "sites": [["La", "1a", 0, 0, 0], ["La", "2g", 0, 0, 0.2016], ["La", "2g", 0, 0, 0.4051], ["Ag", "2h", 0.5, 0.5, 0.1005], ["Ag", "2h", 0.5, 0.5, 0.3026], ["Zn", "1d", 0.5, 0.5, 0.5]], "relaxed_in": "r²SCAN", "starting_structure": "a calculated one from the Alexandria database", "slab": {"atoms": 10, "thickness_A": 19.1, "surface_cell": {"a": 3.8, "b": 3.8, "gamma": 90.0}}}, "values": {"mean_surface_energy_J_per_m2": 1.07, "work_function_eV": [2.99, 4.12], "mean_tensile_surface_stress_averaged_over_directions_N_per_m": 0.8, "outer_atoms_move_out_from_slab_middle_A": [{"La": -0.14}, {"Ag": -0.07}]}, "ground_state": {"method": "r²SCAN", "program": "dft", "energy_above_hull_meV_per_atom": 5, "magnetic_order": "none"}, "notes_on_the_results": {"notes": ["Another cut of this face gives 0.99 J/m², as the mean of its two sides."]}, "run_times": {"this_property": ["The learned potential PET-OMat, first guess at the structure, which DFT may not use (10 atoms): 7 s on 4 vCPUs (AMD EPYC).", "The learned potential PET-OMat, screening and relaxations of candidate slabs, 3 runs (at most 112 atoms): from 23 s (1 face) to 2.9 min (15 faces) on 16 vCPUs, summing to 3.8 min.", "r²SCAN relaxation in a fixed cell, 5 runs (cell with vacuum): from 15 s (10 atoms, 100 k-points, 4 steps) to 1.8 min (40 atoms, 20 k-points, 4 steps) on 16 vCPUs (Intel Xeon), summing to 5.2 min.", "r²SCAN single point, 6 runs: from 19 s (10 atoms, 900 k-points) to 2.5 min (10 atoms, 1,125 k-points) on 16 vCPUs (Intel Xeon), summing to 7.0 min.", "r²SCAN single point, 2 runs (10 atoms, 225 k-points, cell with vacuum): 47 to 51 s each on 4 vCPUs (Intel Xeon).", "Together these used 4.4 vCPU-hours.", "These runs were for 5 cuts of its faces together."]}}